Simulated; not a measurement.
{"material": "amorphous SiO₂/largely crystalline HfO₂ with an oxide layer of 75% Ta and 25% Al", "family": "dipole layers between amorphous silica and largely crystalline hafnia", "design": {"dopant": "Al", "codopant": "Ta", "share": 75}, "added_cations_1e14_per_cm2": {"Al": 1.81, "Ta": 5.44}, "method": "Learned potentials made this structure. NEP89 quenched the two films, and PET-MAD relaxed them, and then, with every mass set to 25 u, melted the middle of the stack at 5000 K, held it at 3200 K for 4.5 ps, cooled it to 1400 K in 9 ps and then to 100 K, and relaxed it. r²SCAN at 500 eV (PAW, Γ point, dipole correction) then relaxed it for up to 12 steps, towards 0.12 eV/Å. Atoms tagged 0 stayed where the potentials put them, and those tagged 2 moved as one body. The undoped stacks' and crystalline oxides' values were calculated beforehand in the DFT code, with the same PAW files. A threshold shift is the vacuum step of a blank, which is the same stack with a layer of HfO₂, less this stack's.", "check_against_measurements": "This method missed its check: for six elements, differences between mean shifts were 0.32 V off, where 0.25 was allowed and predicting no change gives 0.44. That supports a large change's direction, and not its size. The other quantities are unchecked. Measured with Al alone, in other stacks: +40 mV for each 10¹⁴/cm² (Suarez-Segovia et al., IEEE Electron Device Letters), and +0.12 V for 0.56 nm of its oxide (Zheng et al., IEEE Transactions on Electron Devices, 2022).", "limits": "There is no silicon channel, gate metal or fixed charge, and the layer was put at the interface by hand. The potentials have no explicit long-range electrostatics. PET-MAD's energies favour large dipoles more than r²SCAN's do, so it probably exaggerates differences between layers. The slab's free faces can set its gap. The melt's height is fixed by an assumed volume for each oxide, which the added thickness mostly repeats.", "note": "This is one small glass. Its step scatters from glass to glass by 0.6 to 1.2 V, depending on the layer, so only the mean of many is a prediction. A state's shares are as the DFT code divides it among the atoms, and another division would give other shares.", "zero_of_the_shifts": "The blank only adds HfO₂ to HfO₂, which should shift nothing, yet its vacuum step lies 0.26 ± 0.05 V from that of the stack with no layer, for an unknown cause. So the zero of these shifts is unsure by about that much, and those from the blank were mostly more negative than the measured ones.", "threshold_shift_of_all_cells_V": {"mean": 0.017, "standard_error": 0.079, "cells": 126, "mean_from_the_stack_with_no_layer": 0.278}, "r2SCAN": {"vacuum_step_hafnia_less_silica_eV": -2.151, "slab_gap_eV": 3.731, "highest_filled_state_shares": {"O": 0.95, "Si": 0.03, "Hf": 0.01, "Al": 0.0, "Ta": 0.01}, "lowest_empty_state_shares": {"O": 0.39, "Si": 0.0, "Hf": 0.6, "Al": 0.0, "Ta": 0.01}, "threshold_shift_V": 1.235, "largest_force_left_eV_per_angstrom": 0.099, "dopants": {"Al": {"effective_coordination_number": 4.72, "oxygen_bond_angstrom": 1.843, "share_of_its_oxygens_on_Si": 0.3, "share_of_its_oxygens_on_Hf": 0.7}, "Ta": {"effective_coordination_number": 5.23, "oxygen_bond_angstrom": 1.952, "share_of_its_oxygens_on_Si": 0.29, "share_of_its_oxygens_on_Hf": 0.74}}, "Si_O_Si_bridges": 41, "oxygens_on_one_Si": 14, "O_O_bonds": 0}, "structure_from_the_learned_potentials": {"cell_angstrom": [10.5, 10.5, 30.0], "elements": "O O O O O O O O O O Si O O Si O Si O Si Si Si O O Si O Si Si O O O O O O O O O Si Si Si Si O O O O Si Si Si Si O O O O O O Si O Si Si Si O Si Si O O O Si O O O O O O O O O Hf O O Hf O O O O Hf Hf O Hf Hf O O O O O O O Hf Hf Hf O O O Hf O O O O Hf O O O O O Hf Hf O O O O Hf O O O Hf Hf O O Hf Hf O O O Hf O Hf O O Hf Hf O Hf O Hf O O O O O O Al O O O O Ta Al Ta O O O O O O O Ta O O Ta Ta O Ta O", "tags": "11111101011001100110110011000111111010000000110010101101010001010100000021221212222211112112111112211221111222121222221121212211222221111121221111111111111111111111111111", "positions_angstrom": [[1.841, 5.184, 13.228], [6.072, 6.649, 13.41], [0.618, 2.62, 11.664], [0.974, 0.412, 10.453], [4.323, 9.401, 19.683], [8.394, 7.159, 14.594], [4.453, 9.65, 7.027], [9.254, 9.699, 14.997], [8.537, 1.467, 6.579], [8.442, 7.105, 10.746], [4.63, 6.394, 12.694], [7.376, 3.233, 5.266], [0.946, 4.693, 7.268], [5.718, 9.691, 16.058], [5.431, 0.504, 10.995], [6.876, 3.673, 9.189], [5.668, 2.308, 6.791], [4.188, 1.02, 11.981], [1.575, 1.96, 10.534], [7.638, 4.477, 6.307], [7.647, 4.62, 10.264], [7.001, 2.1, 9.628], [7.037, 1.801, 6.051], [3.736, 7.984, 9.086], [0.499, 2.56, 13.286], [10.15, 10.206, 9.803], [4.227, 7.091, 6.68], [0.634, 2.072, 6.859], [2.06, 8.692, 7.161], [8.839, 9.744, 10.667], [4.762, 2.0, 13.244], [4.726, 6.751, 11.125], [7.536, 1.367, 14.318], [10.155, 1.294, 13.828], [10.101, 5.216, 11.343], [10.15, 5.696, 7.291], [7.777, 8.538, 11.032], [1.544, 3.213, 7.597], [5.978, 0.838, 9.438], [6.539, 0.26, 5.674], [0.088, 8.867, 8.993], [5.784, 6.479, 8.656], [7.687, 3.846, 7.805], [4.573, 2.698, 7.917], [7.077, 7.796, 13.891], [5.155, 7.473, 9.795], [0.469, 8.68, 7.411], [9.09, 5.178, 6.166], [6.356, 8.534, 10.197], [5.279, 3.87, 8.831], [7.486, 8.714, 12.61], [10.352, 9.984, 6.635], [2.007, 2.412, 13.865], [9.002, 0.8, 14.848], [9.738, 0.863, 8.766], [0.228, 5.248, 12.851], [5.798, 6.813, 7.049], [8.936, 5.645, 10.29], [4.536, 1.378, 8.873], [9.944, 0.983, 7.165], [3.575, 8.362, 7.497], [6.412, 8.714, 15.019], [6.461, 5.6, 6.22], [4.364, 4.814, 12.695], [6.073, 9.755, 6.89], [2.994, 8.977, 16.094], [9.519, 5.755, 8.785], [6.605, 8.215, 6.738], [3.15, 3.108, 7.256], [6.627, 10.364, 8.306], [1.504, 2.949, 9.185], [10.481, 7.232, 6.894], [4.64, 1.283, 22.917], [8.009, 8.042, 18.947], [1.137, 8.004, 24.306], [1.135, 9.258, 22.723], [5.665, 3.778, 14.778], [6.386, 5.42, 23.206], [2.534, 0.369, 21.091], [1.14, 6.533, 22.919], [6.386, 4.045, 24.676], [8.133, 9.26, 22.724], [9.887, 5.421, 23.206], [4.639, 2.753, 24.308], [10.393, 7.847, 20.01], [4.564, 4.244, 20.282], [1.356, 2.243, 20.882], [10.039, 5.358, 21.157], [8.136, 6.536, 22.916], [6.673, 5.055, 20.839], [5.722, 2.636, 19.923], [1.14, 4.007, 22.726], [3.857, 4.197, 18.323], [6.316, 0.122, 21.102], [2.053, 5.58, 17.034], [1.099, 9.412, 20.482], [2.573, 10.241, 14.611], [2.889, 1.605, 24.734], [2.886, 4.046, 24.685], [4.681, 0.138, 15.149], [8.597, 4.031, 20.517], [9.882, 1.606, 24.734], [2.889, 6.856, 24.734], [0.653, 5.859, 18.567], [3.328, 2.698, 20.767], [7.92, 9.533, 20.466], [8.46, 3.016, 18.793], [6.386, 9.296, 24.682], [8.137, 1.288, 22.908], [4.637, 6.535, 22.915], [1.73, 9.59, 18.632], [9.884, 0.17, 23.207], [4.546, 1.055, 20.171], [6.386, 6.854, 24.733], [9.887, 6.856, 24.732], [4.643, 9.259, 22.721], [4.634, 4.008, 22.725], [2.886, 0.17, 23.206], [6.198, 5.85, 17.721], [9.968, 2.708, 21.022], [1.136, 1.283, 22.923], [4.492, 7.983, 20.981], [4.638, 8.004, 24.306], [1.355, 2.024, 18.951], [2.887, 9.297, 24.675], [8.137, 2.754, 24.302], [3.51, 3.804, 14.099], [1.798, 0.858, 16.137], [8.137, 4.012, 22.72], [6.392, 1.603, 24.731], [8.136, 8.005, 24.307], [9.885, 4.048, 24.678], [6.389, 0.168, 23.206], [4.85, 6.359, 19.89], [2.804, 5.224, 21.093], [1.203, 6.246, 20.448], [5.169, 4.399, 16.774], [9.852, 10.333, 21.04], [1.137, 2.756, 24.311], [1.602, 3.678, 16.765], [2.888, 5.418, 23.211], [9.882, 9.298, 24.679], [3.861, 1.066, 18.304], [3.027, 7.073, 18.098], [6.547, 7.924, 20.875], [9.179, 1.453, 16.356], [8.531, 5.655, 19.146], [9.598, 7.057, 18.574], [3.51, 7.305, 13.42], [6.53, 2.833, 16.849], [10.167, 3.931, 13.642], [1.214, 6.633, 15.585], [3.343, 8.869, 17.899], [1.885, 6.972, 13.914], [10.039, 7.943, 15.133], [3.101, 1.884, 11.092], [3.37, 10.376, 12.766], [1.216, 8.782, 14.236], [9.814, 7.713, 16.948], [3.629, 5.21, 15.672], [6.617, 0.477, 16.495], [3.991, 2.564, 16.005], [2.454, 2.073, 17.34], [5.254, 8.922, 17.367], [0.064, 6.796, 13.377], [6.811, 6.535, 19.375], [7.871, 1.677, 17.693], [2.421, 7.866, 20.91], [5.812, 1.887, 15.029], [7.879, 0.276, 18.909]]}, "structure_after_r2SCAN": {"cell_angstrom": [10.5, 10.5, 30.0], "elements": "O O O O O O O O O O Si O O Si O Si O Si Si Si O O Si O Si Si O O O O O O O O O Si Si Si Si O O O O Si Si Si Si O O O O O O Si O Si Si Si O Si Si O O O Si O O O O O O O O O Hf O O Hf O O O O Hf Hf O Hf Hf O O O O O O O Hf Hf Hf O O O Hf O O O O Hf O O O O O Hf Hf O O O O Hf O O O Hf Hf O O Hf Hf O O O Hf O Hf O O Hf Hf O Hf O Hf O O O O O O Al O O O O Ta Al Ta O O O O O O O Ta O O Ta Ta O Ta O", "tags": "11111101011001100110110011000111111010000000110010101101010001010100000021221212222211112112111112211221111222121222221121212211222221111121221111111111111111111111111111", "positions_angstrom": [[1.783, 5.031, 13.118], [6.033, 6.463, 13.29], [0.569, 2.576, 11.603], [0.964, 0.375, 10.448], [4.175, 9.078, 19.53], [8.316, 6.936, 14.491], [4.453, 9.65, 7.027], [9.167, 9.496, 14.819], [8.537, 1.467, 6.579], [8.487, 7.082, 10.753], [4.575, 6.249, 12.598], [7.376, 3.233, 5.266], [0.946, 4.693, 7.268], [5.597, 9.484, 15.91], [5.413, 0.415, 10.949], [6.876, 3.673, 9.189], [5.668, 2.308, 6.791], [4.124, 0.888, 11.871], [1.547, 1.925, 10.49], [7.638, 4.477, 6.307], [7.608, 4.634, 10.263], [6.992, 2.101, 9.646], [7.037, 1.801, 6.051], [3.736, 7.984, 9.086], [0.431, 2.417, 13.211], [10.129, 10.192, 9.799], [4.227, 7.091, 6.68], [0.634, 2.072, 6.859], [2.06, 8.692, 7.161], [8.814, 9.725, 10.66], [4.688, 1.839, 13.137], [4.674, 6.693, 11.064], [7.458, 1.145, 14.151], [10.076, 1.126, 13.673], [10.057, 5.066, 11.274], [10.15, 5.696, 7.291], [7.774, 8.496, 11.008], [1.544, 3.213, 7.597], [5.978, 0.838, 9.438], [6.539, 0.26, 5.674], [0.088, 8.867, 8.993], [5.784, 6.479, 8.656], [7.687, 3.846, 7.805], [4.573, 2.698, 7.917], [7.02, 7.611, 13.791], [5.142, 7.458, 9.781], [0.469, 8.68, 7.411], [9.09, 5.178, 6.166], [6.358, 8.492, 10.185], [5.279, 3.87, 8.831], [7.447, 8.611, 12.586], [10.352, 9.984, 6.635], [1.94, 2.224, 13.769], [8.926, 0.594, 14.674], [9.738, 0.863, 8.766], [0.169, 5.074, 12.77], [5.798, 6.813, 7.049], [8.917, 5.617, 10.267], [4.536, 1.378, 8.873], [9.944, 0.983, 7.165], [3.575, 8.362, 7.497], [6.314, 8.478, 14.929], [6.461, 5.6, 6.22], [4.294, 4.672, 12.54], [6.073, 9.755, 6.89], [2.91, 8.791, 15.894], [9.519, 5.755, 8.785], [6.605, 8.215, 6.738], [3.15, 3.108, 7.256], [6.627, 10.364, 8.306], [1.504, 2.949, 9.185], [10.481, 7.232, 6.894], [4.514, 0.908, 22.718], [7.903, 7.735, 18.766], [1.012, 7.629, 24.107], [1.009, 8.882, 22.524], [5.57, 3.58, 14.626], [6.26, 5.044, 23.007], [2.388, 0.038, 20.889], [1.014, 6.157, 22.72], [6.26, 3.669, 24.477], [8.008, 8.884, 22.524], [9.761, 5.046, 23.007], [4.513, 2.377, 24.109], [10.265, 7.493, 19.866], [4.462, 3.89, 20.072], [1.248, 1.938, 20.697], [9.937, 4.984, 20.965], [8.011, 6.16, 22.717], [6.557, 4.689, 20.648], [5.606, 2.284, 19.625], [1.014, 3.631, 22.527], [3.766, 3.91, 18.135], [6.196, -0.202, 20.903], [1.988, 5.378, 16.847], [0.973, 9.062, 20.29], [2.471, 10.07, 14.422], [2.763, 1.229, 24.535], [2.761, 3.67, 24.486], [4.596, -0.062, 14.972], [8.492, 3.685, 20.329], [9.756, 1.231, 24.534], [2.763, 6.481, 24.535], [0.57, 5.589, 18.365], [3.251, 2.344, 20.593], [7.804, 9.224, 20.255], [8.403, 2.749, 18.586], [6.261, 8.921, 24.483], [8.012, 0.912, 22.709], [4.511, 6.159, 22.716], [1.558, 9.299, 18.445], [9.759, -0.205, 23.008], [4.42, 0.712, 19.954], [6.26, 6.478, 24.534], [9.761, 6.48, 24.533], [4.517, 8.884, 22.522], [4.508, 3.632, 22.526], [2.761, -0.205, 23.007], [6.123, 5.608, 17.531], [9.838, 2.34, 20.845], [1.01, 0.907, 22.724], [4.353, 7.624, 20.777], [4.513, 7.628, 24.107], [1.279, 1.851, 18.759], [2.762, 8.922, 24.476], [8.011, 2.379, 24.103], [3.46, 3.627, 13.921], [1.666, 0.655, 15.956], [8.011, 3.636, 22.521], [6.266, 1.228, 24.532], [8.01, 7.629, 24.108], [9.76, 3.672, 24.479], [6.264, -0.208, 23.007], [4.746, 6.006, 19.709], [2.677, 4.862, 20.889], [1.082, 5.899, 20.262], [5.101, 4.161, 16.595], [9.73, 9.982, 20.853], [1.011, 2.38, 24.112], [1.522, 3.474, 16.558], [2.762, 5.042, 23.012], [9.756, 8.922, 24.48], [3.685, 0.703, 18.102], [2.965, 6.863, 17.9], [6.411, 7.611, 20.675], [9.103, 1.215, 16.191], [8.436, 5.356, 18.988], [9.488, 6.759, 18.393], [3.458, 7.138, 13.354], [6.488, 2.613, 16.647], [10.115, 3.785, 13.613], [1.158, 6.471, 15.449], [3.212, 8.676, 17.705], [1.818, 6.828, 13.784], [9.956, 7.745, 14.994], [3.072, 1.84, 11.048], [3.293, 10.215, 12.59], [1.132, 8.612, 14.065], [9.721, 7.49, 16.807], [3.57, 4.996, 15.52], [6.508, 0.266, 16.338], [3.927, 2.339, 15.878], [2.359, 1.872, 17.13], [5.135, 8.751, 17.237], [-0.02, 6.621, 13.278], [6.712, 6.22, 19.211], [7.786, 1.407, 17.516], [2.292, 7.516, 20.726], [5.742, 1.668, 14.88], [7.809, -0.006, 18.726]]}, "run_times": ["melt and quench of 2 cells with the learned potential PET-MAD, 64 runs (170 atoms): 2,696 to 5,265 s each on 4 vCPUs (AMD EPYC, Intel Xeon).", "r²SCAN relaxation, 128 runs (170 atoms): 122 to 1,030 s each on 16 vCPUs (AMD EPYC, Intel Xeon).", "HSE06 single point, 4 runs (170 atoms): 577 to 1,175 s each on 16 vCPUs (Intel Xeon)."]}